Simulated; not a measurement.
{"title": "Selective deposition: binding and first reactions of AlCl₃ [aluminium trichloride] on bare Mo(110)", "notation": "A star marks what is bound to the surface.", "series": [{"series": "Selective deposition: AlCl₃ [aluminium trichloride] on each surface", "what_changes": "the surface"}, {"series": "Selective deposition: each precursor on bare Mo(110)", "what_changes": "the precursor"}], "method": {"slab": "The slab was cut from the bulk crystal, with 4 atomic layers. The lowest 2 are held at the bulk's places. For this record DFT relaxed all but the 32 held atoms of the slab's 64 (Mo₆₄), in a periodic cell of 10.89 by 10.89 Å at 109° (1.12 nm²) that is 25 Å high.", "dft": "Plane-wave PAW DFT in our DFT code, with a cutoff of 510 eV (around which the plane waves fade out), a 3×3 mesh of k-points centred on Γ, Gaussian smearing of 0.2 eV and a dipole correction. Each gas is one molecule in a box, at the same cutoff. Structures were converged on r²SCAN+rVV10's own forces, to 0.03 eV/Å unless a doubt says otherwise, by our optimiser, in which a learned potential only chooses the next point. Each energy is then a single point with a search for lower electronic states, magnetic ones included. The values in optB88-vdW, rev-vdW-DF2 and RPBE are such single points on r²SCAN+rVV10's structures, and not those methods' own minima or saddles. RPBE has no dispersion term, so can put a state that dispersion binds, as it does a large adsorbed molecule, far too high. VASP 6.6.1 repeated r²SCAN+rVV10's single points, with its own PAW datasets and a cutoff of 600 eV.", "search_for_poses": "Poses of the whole molecule were proposed by the learned potential PET-MAD-S 1.6.0 and another learned potential, from 208 starts and by brief heating. DFT relaxed 6 of the lowest. The bound state is the lowest that stayed whole, of those and of the reactions' own starts, and a lower one may exist.", "search_for_reactions": "The sorts of reaction were chosen by rule, from the molecule's groups and the face's sites. Each was searched with the potential PET-MAD (PET-MAD-S 1.6, learned from r²SCAN without spin), with D3(BJ) added, from many docked starts at a few sites of each kind and from the lowest poses, by climbing from half-made bonds and by driving them. DFT followed the likeliest paths of the likeliest sorts, going by their tops and by how firmly their products are held. A product is its own path's, and a lower one may lie at another site. A saddle has a negative curvature in DFT, and was followed down on both sides. No barrier was searched for between the gas, the bound state and a path's own start. A lower path, or another reaction altogether, may exist.", "warnings": "The optimiser's points go through the program's interface for dynamics, which can warn of a trajectory's energy whenever the search jumps to an unrelated structure. A real change of electronic state at a given structure shows against its single point, and is then listed as a doubt.", "states": "All of these are r²SCAN+rVV10's, unless a key names another method. An atom's number is its place in the cell, and a bonded neighbour is any atom within about 1.3 times the sum of the covalent radii, which at a saddle can be a mere contact. Energies count from the surface before the step, with any arriving gas far away. An imaginary wavenumber is from DFT's curvature along a direction that the optimiser's model gave, so its size is a lower limit. Where a molecule has no bound empty level, its LUMO is a state of its box. A d band's centre is taken from 10 eV below the Fermi level to 5 eV above. The dipole is the whole cell's, and is positive where its positive end is on top. Positions are those of the molecule and the atoms that hold it, with the vacuum along +z."}, "known_errors": ["This method's transition states missed our check against measurements: r²SCAN+rVV10 put 18 of 19, mostly of small molecules on silicon and metals, lower against the gas than experiments do, and was off by 0.38 eV on average (76% of their mean size, or 3.7 decades in a rate at 250 °C), and rev-vdW-DF2 by 0.30 eV (59%). A second check judged r²SCAN+rVV10's mean errors by pass marks that we fixed beforehand. Its measurements are mostly of small molecules, and its desorptions mostly of weakly bound ones, near 200 K. The 55 free-energy barriers to desorption from metals were 22% off, mostly too high, which passes, but is no better than guessing one value for all (rev-vdW-DF2 was 30% off, mostly too low, and misses). Without Au and Ag r²SCAN+rVV10's error is 32%, which would miss. The 31 on bare oxides and graphite were 18% off, which passes (rev-vdW-DF2 was 29% off, and misses). The 20 prefactors of desorption were 1.5 decades off, mostly too high, which only just passes, but is no better than guessing one value for all. The 16 free-energy barriers to a first reaction on metals were 26% off, mostly too low, which misses (rev-vdW-DF2 was 26% off, mostly too low, and misses). The 14 free-energy barriers to a layer's decomposition on metals were 51% off, mostly too high, which misses, and is no better than guessing one value for all (rev-vdW-DF2 was 50% off, and misses). The worst was four times too high, in a perfect layer that left its fragments no free site, and 3 more layers gave no value. The 10 chances that a precursor reacts at a collision were 4.2 decades off, too high in 8, which misses, and is no better than guessing one value for all (rev-vdW-DF2 was 4.0 decades off, too high in 8, and misses). About half of those references are our estimates from the dose that saturates a face, whereas the calculation is for its best site. The 12 chances that H₂ or CH₄ reacts at a collision with a metal were 1.6 decades off, too high in 12, which passes (rev-vdW-DF2 was 1.0 decades off, too high in 10, and passes). The 43 full layers' densities were 27% off, which misses. On metals the outcome was right for 42 of 43 molecules that react on heating, and 18 of 27 that leave whole, which misses. Another 5 of its slowest cases hadn't ended. No rate was checked for a precursor of Mo, Ru or Hf, on a native oxide, or for any precursor on a layer.", "In r²SCAN+rVV10, 39 bound states moved by 0.02 eV on average (1% of the binding), and by 0.2 eV at most. The tops of 34 fastest reactions moved by 0.11 eV (11% of the barrier): four were lower by 0.1 to 0.5 eV, and three were higher, the worst by 0.8 and 1.2 eV. Once a slower reaction's top fell by 0.5 eV, which made it the fastest. Both searches share their potentials and their rules for sites, so they can miss the same path.", "Outside the rates, energies are electronic ones, extrapolated to no smearing, with no zero-point, thermal or entropy terms and no spin–orbit coupling. They hold for this slab and coverage, and the slab's size wasn't varied for this case.", "The face is one ideal slab, without steps, defects or impurities other than any that its description names, and it carries one such molecule in each cell.", "These are calculated steps on ideal slabs, and no forecast of whether or where a film grows, even where the methods agree. A rule that we built on such steps called 22 of 50 published cases of selective deposition rightly (44%), where always saying “no selectivity” gets 25."], "binding": {"value": {"quantity": "adsorption energy, which is negative where it binds. With its sign turned it's the barrier to desorption, if none lies in the way of adsorption", "eV": {"r²SCAN+rVV10": -2.89, "optB88-vdW": -2.62, "rev-vdW-DF2": -2.67, "RPBE": -1.5, "r²SCAN+rVV10 in VASP": -2.88}, "agreement": "The slab's 3 methods with dispersion agree on the sign, and span 0.27 eV, or 9% of r²SCAN+rVV10's value. RPBE, without dispersion, has the same sign as r²SCAN+rVV10."}, "relaxed_poses_above_the_lowest_in_r²SCAN+rVV10_eV": "0.00 (it reacted), 0.08 (it reacted), 0.23 (it reacted), 1.07, 1.20, 1.20. These are the relaxations' own energies, before any search for a lower magnetic state.", "held_by": "3 bonds between its Al and the face's Mo and 4 bonds between its Cl and the face's Mo", "shortest_distances_Å": {"its Al to the face's Mo": 2.58, "its Cl to the face's Mo": 2.59}, "its_most_stretched_bond": "Al–Cl, by 19%", "states": {"the surface alone": {"bonded_neighbours_Å": {"Mo56": "10 Mo at 2.65 to 3.14", "Mo59": "10 Mo at 2.65 to 3.14"}, "bader_charges_e": {"Mo56": -0.07, "Mo59": -0.07}, "work_function_eV": 4.74, "d_band_centres_from_the_fermi_level_eV": {"Mo56": -0.34, "Mo59": -0.34}, "dipole_e_Å": 0.08}, "the free molecule": {"bonded_neighbours_Å": {"Al65": "Cl67 2.07, Cl68 2.07, Cl66 2.07", "Cl66": "Al65 2.07", "Cl67": "Al65 2.07"}, "bader_charges_e": {"Al65": 2.44, "Cl66": -0.81, "Cl67": -0.81}, "homo_lumo_gap_eV": {"r²SCAN+rVV10": 6.51}}, "the bound molecule": {"bonded_neighbours_Å": {"Mo56": "Cl67 2.59, 10 Mo at 2.68 to 3.18", "Mo59": "Al65 2.58, 10 Mo at 2.60 to 3.17", "Al65": "Cl66 2.10, Cl68 2.44, Cl67 2.46, Mo59 2.58, Mo60 3.03, Mo55 3.04", "Cl66": "Al65 2.10", "Cl67": "Al65 2.46, Mo56 2.59, Mo60 2.61"}, "bader_charges_e": {"Mo56": 0.13, "Mo59": -0.4, "Al65": 1.76, "Cl66": -0.83, "Cl67": -0.74, "sum over the atoms from the gas": -0.57}, "work_function_eV": 5.08, "dipole_e_Å": -0.16}}, "vibrations": {"method": "r²SCAN+rVV10, harmonic, with imaginary wavenumbers written as negative", "moving_atoms": "AlCl3", "zero_point_energy_less_the_reactants_eV": -0.01, "wavenumbers_per_cm": [544, 253, 241, 190, 169, 149, 116, 107, 94, 81, 56, 32]}, "positions_Å": "Mo54 9.13 -2.56 12.66; Mo55 8.09 -0.06 12.55; Mo56 7.24 2.60 12.66; Mo59 10.96 0.03 12.53; Mo60 10.00 2.52 12.68; Al65 9.97 0.43 14.88; Cl66 10.57 0.42 16.89; Cl67 8.58 2.47 14.87; Cl68 8.27 -1.30 14.84"}, "reactions": [{"sort": "a reaction in which its Al–Cl bond parts", "equation": "AlCl₃ → AlCl* + Cl* + Cl*", "reacting_bonds": {"where_the_path's_search_began": "as in a pose that reacted while it was relaxed", "bonds_to_break": ["Al65–Cl66"], "pairs_that_the_search_drew_together": ["Al65–Mo64", "Cl66–Mo57"], "bonds_free_to_break_or_stay": ["Al65–Cl67"]}, "outcome": "No barrier was found along this path. DFT followed it downhill to the reacted state. It starts 0.41 eV below the reactants apart, with the gas's nearest atom 4.0 Å from one of the surface's.", "values": [{"quantity": "reaction energy with all the products on the surface, from the reactants apart", "eV": {"r²SCAN+rVV10": -3.89, "optB88-vdW": -3.43, "rev-vdW-DF2": -3.55, "RPBE": -2.3, "r²SCAN+rVV10 in VASP": -3.88}, "agreement": "The slab's 3 methods with dispersion agree on the sign, and span 0.46 eV, or 12% of r²SCAN+rVV10's value. RPBE, without dispersion, has the same sign as r²SCAN+rVV10."}], "states": [{"state": "the path's start", "is": "no minimum, but the point from which DFT's free relaxation began, as the potential's search placed it", "energy_eV": -0.41, "lengths_Å": {"Al65–Cl66": 2.07, "Al65–Mo64": 6.07, "Cl66–Mo57": 4.19, "Al65–Cl67": 2.07}}, {"state": "the path's end", "is": "a minimum", "energy_eV": -3.89, "lengths_Å": {"Al65–Cl66": 3.89, "Al65–Mo64": 5.14, "Cl66–Mo57": 2.51, "Al65–Cl67": 5.03}, "bonded_neighbours_Å": {"Mo57": "Cl66 2.51, 10 Mo at 2.66 to 3.15", "Mo64": "10 Mo at 2.64 to 3.16", "Al65": "Cl68 2.10, Mo49 2.62, Mo54 2.62, Mo50 2.92, Mo53 2.93", "Cl66": "Mo53 2.50, Mo57 2.51, Mo56 2.59", "Cl67": "Mo52 2.49, Mo51 2.52, Mo56 2.61"}, "bader_charges_e": {"Mo57": 0.13, "Mo64": -0.05, "Al65": 1.24, "Cl66": -0.62, "Cl67": -0.62, "sum over the atoms from the gas": -0.84}, "work_function_eV": 5.11, "dipole_e_Å": -0.18, "other_bonds_since_the_reactants": "Mo49–Al65, Mo50–Al65, Mo51–Cl67, Mo52–Cl67, Mo53–Al65, Mo53–Cl66, Mo54–Al65, Mo56–Cl66 and 1 more formed"}], "positions_Å": {"the path's end": "Mo49 3.62 5.10 12.57; Mo50 -8.15 7.71 12.64; Mo51 -5.40 -0.03 12.61; Mo52 4.46 2.60 12.62; Mo53 -4.62 5.22 12.70; Mo54 -5.41 7.72 12.57; Mo56 -3.59 2.53 12.69; Mo57 -1.79 5.12 12.62; Mo64 1.83 2.57 12.58; Al65 -6.43 6.46 14.64; Cl66 -3.18 4.31 14.53; Cl67 -5.18 1.59 14.53; Cl68 -6.34 6.43 16.74"}}, {"sort": "scission of its Al–Cl bond", "equation": "AlCl₃ → AlCl* + Cl* + Cl*, in which further bonds part too", "reacting_bonds": {"where_the_path's_search_began": "with the molecule's Al brought to a Mo atom bonded to ten Mo, and its Cl to a Mo atom bonded to ten Mo", "bonds_to_break": ["Al65–Cl66"], "pairs_that_the_search_drew_together": ["Al65–Mo52", "Cl66–Mo64"]}, "outcome": "One saddle was found on the path.", "doubts": ["Some of these results are doubtful; see the notes after them."], "values": [{"quantity": "barrier, from the bound molecule to the highest saddle", "eV": {"r²SCAN+rVV10": 0.19, "optB88-vdW": 0.21, "rev-vdW-DF2": 0.24, "RPBE": 0.17, "r²SCAN+rVV10 in VASP": 0.18}, "agreement": "The slab's 3 methods with dispersion span 0.05 eV, or 26% of r²SCAN+rVV10's value."}, {"quantity": "energy of the highest saddle, from the reactants apart", "eV": {"r²SCAN+rVV10": -2.69, "optB88-vdW": -2.41, "rev-vdW-DF2": -2.42, "RPBE": -1.33, "r²SCAN+rVV10 in VASP": -2.7}, "agreement": "The slab's 3 methods with dispersion agree on the sign, and span 0.28 eV, or 10% of r²SCAN+rVV10's value. RPBE, without dispersion, has the same sign as r²SCAN+rVV10."}, {"quantity": "reaction energy with all the products on the surface, from the reactants apart", "eV": {"r²SCAN+rVV10": -3.89, "optB88-vdW": -3.43, "rev-vdW-DF2": -3.55, "RPBE": -2.31, "r²SCAN+rVV10 in VASP": -3.88}, "agreement": "The slab's 3 methods with dispersion agree on the sign, and span 0.46 eV, or 12% of r²SCAN+rVV10's value. RPBE, without dispersion, has the same sign as r²SCAN+rVV10."}], "notes": ["In the potential, 10 of the 21 paths that were found reached the product with no saddle."], "states": [{"state": "the saddle", "is": "a saddle", "energy_eV": -2.69, "lengths_Å": {"Al65–Cl66": 2.21, "Al65–Mo52": 2.7, "Cl66–Mo64": 2.67}, "imaginary_wavenumber_per_cm": 59, "bonded_neighbours_Å": {"Mo52": "10 Mo at 2.66 to 3.16, Al65 2.70", "Mo64": "Cl66 2.67, 10 Mo at 2.68 to 3.24, Al65 2.79", "Al65": "Cl68 2.14, Cl66 2.21, Cl67 2.21, Mo52 2.70, Mo64 2.79, Mo49 2.79", "Cl66": "Al65 2.21, Mo64 2.67"}, "bader_charges_e": {"Mo52": -0.04, "Mo64": 0.08, "Al65": 1.84, "Cl66": -0.79, "sum over the atoms from the gas": -0.56}, "work_function_eV": 4.8, "dipole_e_Å": 0.03, "other_bonds_since_the_reactants": "Mo49–Al65 and Mo49–Cl67 formed"}, {"state": "the path's end", "is": "a minimum", "energy_eV": -3.89, "lengths_Å": {"Al65–Cl66": 3.89, "Al65–Mo52": 2.62, "Cl66–Mo64": 2.5}, "bonded_neighbours_Å": {"Mo52": "Al65 2.62, 10 Mo at 2.64 to 3.21", "Mo64": "Cl66 2.50, 10 Mo at 2.63 to 3.22, Al65 2.93", "Al65": "Cl68 2.10, Mo52 2.62, Mo63 2.62, Mo51 2.92, Mo64 2.93", "Cl66": "Mo64 2.50, Mo60 2.51, Mo61 2.59"}, "bader_charges_e": {"Mo52": -0.28, "Mo64": 0.17, "Al65": 1.25, "Cl66": -0.62, "sum over the atoms from the gas": -0.84}, "work_function_eV": 5.11, "dipole_e_Å": -0.18, "other_bonds_since_the_reactants": "Mo49–Cl67, Mo50–Cl67, Mo51–Al65, Mo60–Cl66, Mo61–Cl66, Mo61–Cl67, Mo63–Al65 and Mo64–Al65 formed, and Al65–Cl67 parted"}], "notes_on_the_results": {"doubts": ["By the path's end, Mo49–Cl67, Mo50–Cl67, Mo51–Al65, Mo61–Cl67, Mo63–Al65 and Mo64–Al65 formed, and Al65–Cl67 parted too. The energies include that.", "At the saddle none of the step's own bonds is clearly forming or breaking: each is either well beyond a bond's length or little changed by the unstable mode, in which Cl68 moves most. So it's either a very loose saddle or that of another motion on the way, such as a group's turning. Values that rest on it are this path's, and a better path may lie lower."]}}], "rates": {"about": "Rates are by transition-state theory, from each named method's energies on r²SCAN+rVV10's structures, with a value for each temperature. The spread is the range of the methods' logarithms. rev-vdW-DF2 and optB88-vdW are close kin, so their agreement shows little. Gases are ideal, with their translation, rigid rotation, symmetry number and spin. Calculated vibrations are r²SCAN+rVV10's harmonic ones, of the whole molecule and of the surface's light atoms that it engages. A small imaginary one counts as real, and any under 50 cm⁻¹ is raised to that. Estimated vibrations come from a rule of ours, which turns a gas's rigid motions into soft vibrations and is fitted to calculated ones, so their prefactors are only typical ones. On 919 calculated states, most of them outside that fit, it misses the free energy's thermal part by 12% on average (about 13-fold in a rate at 280 °C), and by far more with bulky ligands, so it's shifted to match a like calculated state where there is one. Every site is taken to cover 0.2 nm², to match the calculated one, to ignore its neighbours and to trap each molecule that strikes it while it's empty. Desorption follows from that by detailed balance. “At once” marks a constant over kT/h, about 10¹³ s⁻¹, where this theory fails and no spread is given. A reaction's rate is how fast an unreacted site is converted for good, if that were its only reaction. A product can fall back until its by-product leaves, or until a further step uses it up, which is assumed to take a second. Only the time that a site spends unreacted is counted, so a rate can exceed that step's. A reaction with no barrier, whose product lies below the bound molecule, is taken straight from the gas, with no wait as that molecule, so its rate is an upper limit. The rate includes the wait for a molecule, so it can't exceed the collisions, and methods that all reach that limit may still differ on the barrier. Tunnelling, other conformers and a weakly bound molecule's free gliding are left out, so the spread isn't the whole error. These are single steps on an ideal face, and not rates of growth.", "celsius": [150, 250, 350, 450], "gas_pressure_Pa": 10, "log10_collisions_with_a_site_per_second": [4.3, 4.3, 4.3, 4.2], "the_whole_molecule": {"vibrations": "calculated", "entropy_of_adsorption_J_per_mol_K_at_250_C_and_1_bar": -157, "desorption": {"log10_prefactor_per_second_at_250_C": 16.3, "arrhenius_activation_energy_eV_at_250_C": {"r²SCAN+rVV10": 2.79, "rev-vdW-DF2": 2.57, "optB88-vdW": 2.52}, "log10_rate_constant_per_second": {"r²SCAN+rVV10": [-16.9, -10.5, -6.3, -3.2], "rev-vdW-DF2": [-14.3, -8.4, -4.5, -1.7], "optB88-vdW": [-13.8, -8.0, -4.1, -1.3], "spread": [3.1, 2.5, 2.2, 1.9]}}, "log10_share_of_sites_taken_if_it_did_not_react": {"r²SCAN+rVV10": [0.0, 0.0, 0.0, 0.0], "rev-vdW-DF2": [0.0, 0.0, 0.0, 0.0], "optB88-vdW": [0.0, 0.0, 0.0, 0.0], "spread": [0.0, 0.0, 0.0, 0.0]}}, "reactions": [{"equation": "AlCl₃ → AlCl* + Cl* + Cl*", "note": "No barrier was found on the path to its product, so its rate is an upper limit.", "vibrations": "calculated", "log10_chance_that_a_colliding_molecule_reacts_before_it_leaves": {"r²SCAN+rVV10": [0.0, 0.0, 0.0, 0.0], "rev-vdW-DF2": [0.0, 0.0, 0.0, 0.0], "optB88-vdW": [0.0, 0.0, 0.0, 0.0], "spread": [0.0, 0.0, 0.0, 0.0]}, "log10_rate_per_site_per_second_if_it_were_the_only_reaction": {"r²SCAN+rVV10": [4.3, 4.3, 4.3, 4.2], "rev-vdW-DF2": [4.3, 4.3, 4.3, 4.2], "optB88-vdW": [4.3, 4.3, 4.3, 4.2], "spread": [0.0, 0.0, 0.0, 0.0]}}, {"equation": "AlCl₃ → AlCl* + Cl* + Cl*, in which further bonds part too", "vibrations": "calculated and estimated", "over_its_transition_state_from_the_bound_molecule": {"log10_prefactor_per_second_at_250_C": 12.4, "log10_rate_constant_per_second": {"r²SCAN+rVV10": [9.6, 10.1, 10.5, 10.8], "rev-vdW-DF2": [9.0, 9.6, 10.1, 10.4], "optB88-vdW": [9.4, 10.0, 10.4, 10.7], "spread": [0.6, 0.5, 0.4, 0.4]}}, "log10_rate_per_site_per_second_if_it_were_the_only_reaction": {"r²SCAN+rVV10": [4.3, 4.3, 4.3, 4.2], "rev-vdW-DF2": [4.3, 4.3, 4.3, 4.2], "optB88-vdW": [4.3, 4.3, 4.3, 4.2], "spread": [0.0, 0.0, 0.0, 0.0]}}]}, "run_times": ["relaxations with a learned potential, and not DFT, 2 runs (68 atoms): 1 to 19 s each on one shared H100.", "anneals by molecular dynamics, and relaxations with a learned potential, and not DFT, 3 runs (68 atoms): 34 to 44 s each on one shared H100.", "search for poses with the learned potential PET-MAD-S 1.6.0 and D3 (68 atoms): 600 s on 16 vCPUs (AMD EPYC).", "r²SCAN+rVV10 relaxation in our DFT code, with the learned potential PET-MAD choosing the steps, 8 runs (64 to 68 atoms): 94 to 1,765 s each on 16 vCPUs (AMD EPYC, Intel Xeon).", "r²SCAN+rVV10 single point in our DFT code, with a search for lower electronic states, 8 runs (64 to 68 atoms): 455 to 1,718 s each on 16 vCPUs (AMD EPYC, Intel Xeon).", "r²SCAN+rVV10 relaxation of a molecule in our DFT code, with the learned potential PET-MAD choosing the steps (4 atoms): 19 s on 8 vCPUs (Intel Xeon).", "r²SCAN+rVV10 single point of a molecule in our DFT code, with a search for lower electronic states (4 atoms): 110 s on 8 vCPUs (Intel Xeon).", "search for the step's paths with the learned potential PET-MAD and D3(BJ) (68 atoms): 1,842 s on 16 vCPUs (AMD EPYC).", "r²SCAN+rVV10 search for saddles and their ends in our DFT code, with the learned potential PET-MAD choosing the steps, 2 runs (68 atoms): 1,764 to 1,922 s each on 32 vCPUs (AMD EPYC, Intel Xeon).", "rev-vdW-DF2 single point of a molecule in our DFT code, with a search for lower electronic states (4 atoms): 32 s on 8 vCPUs (Intel Xeon).", "optB88-vdW single point of a molecule in our DFT code, with a search for lower electronic states (4 atoms): 34 s on 8 vCPUs (Intel Xeon).", "RPBE single point of a molecule in our DFT code, with a search for lower electronic states (4 atoms): 19 s on 8 vCPUs (Intel Xeon).", "rev-vdW-DF2 single point in our DFT code, with a search for lower electronic states, 3 runs (64 to 68 atoms): 312 to 847 s each on 16 vCPUs (AMD EPYC, Intel Xeon).", "optB88-vdW single point in our DFT code, with a search for lower electronic states, 3 runs (64 to 68 atoms): 311 to 405 s each on 16 vCPUs (AMD EPYC).", "RPBE single point in our DFT code, with a search for lower electronic states, 3 runs (64 to 68 atoms): 342 to 832 s each on 16 vCPUs (AMD EPYC, Intel Xeon).", "rev-vdW-DF2 single points on 3 structures in our DFT code, with a search for lower electronic states (68 atoms): 885 s on 16 vCPUs (AMD EPYC).", "optB88-vdW single points on 3 structures in our DFT code, with a search for lower electronic states (68 atoms): 932 s on 16 vCPUs (AMD EPYC).", "RPBE single points on 3 structures in our DFT code, with a search for lower electronic states (68 atoms): 1,111 s on 16 vCPUs (AMD EPYC).", "r²SCAN+rVV10 force constants by finite differences in our DFT code, 2 runs (68 atoms): 906 to 1,146 s each on 16 vCPUs (AMD EPYC, Intel Xeon).", "r²SCAN+rVV10 force constants by finite differences in our DFT code (4 atoms): 186 s on 8 vCPUs (Intel Xeon)."]}